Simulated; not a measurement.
{"formula": "La3Pt8Ge", "space_group": "R3m", "property": "optical response and colour of a metal", "method": {"name": "r²SCAN", "program": "dft", "known_error": "In our tests on 21 metals, its reflectance near 633 nm missed the measured one by 4 percentage points in the median, but by 19 to 28 in copper, TiN and AuAl₂, and in an earlier test by 38 in VN."}, "notes": ["The spectrum is that of independent particles, without local fields or spin–orbit coupling. The free electrons' damping isn't calculated, but taken as 0.1 eV. The transitions between bands are smeared by 0.1 eV, and their lifetimes, which would smooth peaks and dips, are left out.", "A reflectance is a flat surface's at normal incidence, and the colour is that of its mirror reflection in daylight. They and ε are means over polarisations. The film is free-standing and has that mean ε, and the sunlight is AM1.5G. The sphere is far smaller than the wavelength, and a value for a range is a mean over photon energy.", "r²SCAN misplaces the f levels of La, so the transitions from or to them are unreliable.", "The lowest plasmon is taken as the first energy at which ε₁ rises through zero with an ε₂ under 2, or under 5 if that zero is sharp. The strongest peak of energy loss can lie far higher. Over 8 eV ε₁ often grazes zero, so the plasmon can be many eV wide, and another zero could have counted. Its energy hasn't been tested against measurement."], "structure": {"cell": {"a": 5.535, "c": 27.043}, "sites": [["La", "3a", 0, 0, 0], ["La", "3a", 0, 0, 0.1334], ["La", "3a", 0, 0, 0.5295], ["Pt", "3a", 0, 0, 0.3214], ["Pt", "3a", 0, 0, 0.824], ["Pt", "9b", 0.1615, 0.8385, 0.409], ["Pt", "9b", 0.169, 0.831, 0.9053], ["Ge", "3a", 0, 0, 0.6732]], "relaxed_in": "r²SCAN", "starting_structure": "a calculated one from the Alexandria database"}, "values": {"unscreened_plasma_energy_of_free_electrons_eV": 2.87, "least_unscreened_plasma_energy_over_polarisations_eV": 2.81, "polarisation_of_plasmon_and_onset": "none, as they are those of the mean ε", "lowest_plasmon_eV": 12.02, "interband_onset_eV": null, "reflectance_percent": {"450 nm": 52, "550 nm": 54, "633 nm": 52, "650 nm": 52}, "permittivity_at_633_nm": {"ε1": 7.6, "ε2": 23}, "interband_ε2": {"0.5 eV": 86, "0.75 eV": 46, "1 eV": 29, "1.25 eV": 23, "1.5 eV": 20, "2 eV": 23, "3 eV": 16, "5 eV": 9.3}, "colour_CIELAB": {"L*": 78, "a*": -1, "b*": 1, "C*": 2}, "sunlight_absorbed_by_an_opaque_piece_percent": 45, "daylight_through_a_10_nm_film_percent": 20, "width_of_hyperbolic_range_eV": 0.0, "absorption_of_a_small_sphere_in_water_um2_per_um3": {"400 to 700 nm": 13, "700 to 1350 nm": 5.6}, "mean_interband_ε2_from_800_to_2500_nm": 37}, "ground_state": {"method": "r²SCAN", "program": "dft", "energy_above_hull_meV_per_atom": 71, "magnetic_order": "none"}, "notes_on_the_results": {"notes": ["The free electrons' plasma energy is 2.87 eV (2.8 across c and 3.0 along c). The mean ε₁ first rises through zero at 0.35 eV, but with an ε₂ of 100 that is too damped to count as a plasmon. The lowest zero that is sharp, or has little loss, is the plasmon at 12.02 eV.", "The mean ε₂ of the transitions between bands is already over 1 at 0.3 eV, the lowest energy that is looked at, so no onset is given. A clear window, in which it stays under 1 just above the plasmon, is looked for only where the plasmon lies under 5 eV.", "At 633 nm, depending on the polarisation, it reflects 51% across c and 54% along c, a contrast of 4 points by the unrounded values.", "The absorption of a small sphere of it in water has no strong, clear peak between 0.5 and 5 eV, but rises to 53 μm² per μm³ by 5 eV. The sphere's plasmon needs ε₁ near −3.5 and a small ε₂.", "From 0.84 eV to 1.17 eV, ε₁ is negative for one polarisation and positive for another, and that is the widest of several such stretches. But to count as hyperbolic it has to be larger in size than ε₂ in both, and no such range is 0.05 eV wide. Within that stretch it comes nearest at 0.96 eV, where ε is −8.3 + 30i across c and 5.5 + 32i along c."]}, "run_times": {"this_property": ["r²SCAN single point with independent-particle optics (12 atoms, 256 k-points, 241 bands, k·p interpolation between the k-points): 5.0 min on 4 vCPUs (Intel Xeon)."]}}